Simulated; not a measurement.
{"formula": "Pd3Pt4Cu2", "space_group": "C2/m", "property": "relaxed structure and formation energy", "method": {"name": "r²SCAN", "program": "dft", "known_error": "On alloys and other crystals with few anions or none in our tests, it missed measured formation enthalpies by 0.05 eV per atom and volumes by 1.5% on average. Its competing phases and elements may have used any of our builds. Put on one zero, their energies agreed within 0.13 meV per atom in nine of ten, but about one magnetic run in fifty ended in another state."}, "notes": ["A learned potential took the relaxation's first steps, and DFT finished it. No distortion of lower symmetry was looked for, except any that an order of spins or orbitals brings, so the crystal may be unstable against one.", "The values with spin–orbit coupling rest on a further run, with no atom moved and the spins started along c. All the others leave it out.", "The hull is built from a list of measured and predicted phases of these elements, in the same method. Most of those were relaxed by a learned potential and then loosely by DFT, which in a few left the potential's cell as it was.", "In our tests the cohesive energies of 22 transition metals missed by 0.4 eV per atom on average, and a compound carries its elements' errors in proportion.", "The states at the Fermi level are averaged over about 0.1 eV.", "A label such as Pd1 counts that element's sites, in the structure's order.", "The formation energy is relative to fcc Pd (ferromagnetic in r²SCAN, unlike the real metal; the moments lower that metal by about 10 meV per Pd atom), fcc Pt and fcc Cu.", "Our list of phases has no other structure of this formula, so none was compared."], "caution": "Some of these results are doubtful; see the notes after them.", "structure": {"cell": {"a": 8.666, "b": 3.85, "c": 8.225, "beta": 109.05}, "sites": [["Pd", "2a", 0, 0, 0], ["Pd", "4i", 0.3295, 0, 0.4439], ["Pt", "4i", 0.0047, 0, 0.67], ["Pt", "4i", 0.332, 0, 0.1104], ["Cu", "4i", 0.336, 0, 0.7784]], "relaxed_in": "r²SCAN", "before_relaxation": {"source": "a calculated one from the Alexandria database", "space_group": "C2/m", "cell": {"a": 8.751, "b": 3.893, "c": 8.306, "beta": 109.01}, "sites": [["Pd", "2a", 0, 0, 0], ["Pd", "4i", 0.3295, 0, 0.4436], ["Pt", "4i", 0.005, 0, 0.6698], ["Pt", "4i", 0.3326, 0, 0.1102], ["Cu", "4i", 0.3356, 0, 0.7782]]}}, "values": {"formation_energy_eV_per_atom": -0.085, "energy_above_hull_meV_per_atom": 24, "cohesive_energy_eV_per_atom": 4.84, "band_gap_eV": 0.0, "states_at_fermi_level_per_eV_per_atom": 1.24, "unenhanced_sommerfeld_coefficient_mJ_per_K2_per_mol_of_atoms": 2.93, "density_g_per_cm3": 15.71, "volume_Å3_per_atom": 14.41, "magnetic_order": "ferromagnetic", "kind_of_order_is_decided_in_this_method": false, "net_moment_μB_per_formula_unit": 0.54, "formation_energy_with_spin_orbit_eV_per_atom": -0.084, "band_gap_with_spin_orbit_eV": 0.0, "dimensions_of_bonding": 3, "is_polar": false, "nearest_neighbours_Å": {"Pd–Pd": 2.7, "Pt–Pt": 2.7, "Pd–Cu": 2.71}, "neighbours": {"Pd1": "4 Cu at 2.71 Å and 8 Pt (2 at 2.72, 2 at 2.73 and 4 at 2.74 Å) [cuboctahedron]", "Pd2": "3 Pd (2 at 2.70 and 1 at 2.79 Å), 3 Cu (2 at 2.72 and 1 at 2.73 Å) and 6 Pt (3 at 2.74, 1 at 2.75 and 2 at 2.76 Å) [cuboctahedron]", "Pt1": "3 Pt (2 at 2.70 and 1 at 2.77 Å), 3 Cu (1 at 2.71 and 2 at 2.74 Å) and 6 Pd (1 at 2.73, 3 at 2.74 and 2 at 2.76 Å) [cuboctahedron]", "Pt2": "4 Pt (2 at 2.70 and 2 at 2.71 Å), 4 Pd (1 at 2.72, 2 at 2.74 and 1 at 2.75 Å) and 4 Cu (1 at 2.72 and 3 at 2.74 Å) [cuboctahedron]", "Cu": "5 Pd (2 at 2.71, 2 at 2.72 and 1 at 2.73 Å) and 7 Pt (1 at 2.71, 1 at 2.72 and 5 at 2.74 Å) [cuboctahedron]"}, "shortest_distances_of_other_pairs_Å": {"Cu–Cu": 3.82}, "lowest_mixture_of_other_formulas": [{"formula": "PdPt2Cu", "space_group": "Imma", "share_of_atoms": 0.778, "formation_energy_eV_per_atom": -0.122, "structure_is_by_analogy": true}, {"formula": "Pd5Pt2Cu", "space_group": "Immm", "share_of_atoms": 0.222, "formation_energy_eV_per_atom": -0.067, "structure_is_by_analogy": true}], "energy_above_that_mixture_meV_per_atom": 24}, "notes_on_the_results": {"notes": ["The magnetic order is undecided, since the lowest states are too close to rank with confidence. DFT often gives a metal weak moments that the real one lacks, so this one's may not be real.", "Its states at the Fermi level have no value with spin–orbit coupling, since the ground state and the further runs with it and without it don't all have the same net moment, which may or may not be the coupling's doing.", "The moments vanish in a run with spin–orbit coupling, so the magnetic order that is given may exist only without it."]}, "run_times": {"relaxation_and_ground_state": ["The learned potential PET-MAD, first guess at the structure, which DFT may not use (9 atoms): 12 s on 4 vCPUs (AMD EPYC).", "r²SCAN single point, 11 runs (9 atoms): from 16 s (240 k-points, light settings) to 57 s (240 k-points, spin-polarised, light settings) on 4 vCPUs (AMD EPYC), summing to 6.8 min.", "r²SCAN single point, 3 runs: from 14 s (9 atoms, 675 k-points) to 25 s (9 atoms, 675 k-points, spin-polarised) on 16 vCPUs (AMD EPYC), summing to 61 s.", "r²SCAN relaxation (9 atoms, 300 k-points, spin-polarised, 5 steps): 28 s on 16 vCPUs (AMD EPYC).", "r²SCAN single point with band energies (9 atoms, 675 k-points, bands at 482 k-points, spin-polarised): 65 s on 16 vCPUs (AMD EPYC).", "r²SCAN single point with density of states (9 atoms, 144 k-points, 1,152-point k-mesh for the density of states, spin-polarised): 25 s on 16 vCPUs (AMD EPYC).", "r²SCAN+SOC single point with density of states, 2 runs (9 atoms, 144 k-points, 1,152-point k-mesh for the density of states): 63 s each on 16 vCPUs (AMD EPYC).", "r²SCAN+SOC single point with density of states (9 atoms, 144 k-points, 1,152-point k-mesh for the density of states): 4.9 min on 32 vCPUs (AMD EPYC).", "Together these used 4.4 vCPU-hours."]}}